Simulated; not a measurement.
{"formula": "SrCoGa", "space_group": "P4/nmm", "property": "magnetic ground state among collinear orders", "method": {"name": "r²SCAN+rVV10", "program": "dft", "known_error": "On metals of V to Ni other than oxides and halides in our tests, it told rightly whether a magnet has a net moment or is an antiferromagnet in 82 of 96, made strong magnets' net moments 14% too large on average, and gave moments to 13 of 22 that have no magnetic order. Its competing phases and elements may have used any of our builds. Put on one zero, their energies agreed within 0.13 meV per atom in nine of ten, but about one magnetic run in fifty ended in another state."}, "notes": ["The moments are spins alone, and a site's is that within a sphere whose radius is about 0.4 of its atom's shortest bond.", "r²SCAN puts the magnetic metals Cr, Fe and Co too low in energy beside many of their compounds, so one that has been made can seem unstable, most of all where that element is among its competing phases.", "Plain r²SCAN's moments in the antiferromagnetic metals that we tested were about right where the measured ones are large, but 1 to 2 μB too high where those are about 2 μB or less. Plain r²SCAN also gives moments, small or large, to many metals that have no magnetic order."], "caution": "Some of these results are doubtful; see the notes after them.", "structure": {"origin_choice": 2, "cell": {"a": 4.393, "c": 7.01}, "sites": [["Sr", "2c", 0.25, 0.25, 0.3174], ["Co", "2a", 0.75, 0.25, 0], ["Ga", "2c", 0.25, 0.25, 0.8429]], "relaxed_in": "r²SCAN+rVV10", "starting_structure": "a calculated one from the Alexandria database"}, "values": {"magnetic_order": "antiferromagnetic", "kind_of_order_is_decided_in_this_method": true, "net_moment_μB_per_formula_unit": 0.0, "site_moments_μB": {"Co": [1.51, -1.51]}, "list_of_orders": [{"order": "the ground state's order (spins opposed in all of the Co–Co pairs at 3.11 Å and none at 7.01 Å)", "energy_meV_per_magnetic_atom": -84}, {"order": "spins opposed in all of the Co–Co pairs at 3.11 Å and all at 7.01 Å", "energy_meV_per_magnetic_atom": -82}, {"order": "spins opposed in half of the Co–Co pairs at 3.11 Å and all at 7.01 Å", "energy_meV_per_magnetic_atom": -44}, {"order": "spins opposed in half of the Co–Co pairs at 3.11 Å and none at 7.01 Å", "energy_meV_per_magnetic_atom": -4.4}, {"order": "parallel spins", "energy_meV_per_magnetic_atom": 0}]}, "ground_state": {"method": "r²SCAN+rVV10", "program": "dft", "energy_above_hull_meV_per_atom": 150}, "notes_on_the_results": {"notes": ["By their coarse meshes of k-points, the list's energies can be several meV off.", "The crystal's strongest bonds, judged by their lengths, formed layers before its relaxation, and now form a three-dimensional network.", "Spins are opposed in all of the Co–Co pairs at 3.11 Å and in none at 4.39 Å. The spins form alternating (100) layers, 2.2 Å apart.", "This is the lowest state found from 22 collinear starts. The list's distances and energies, per Co, are from rougher runs with fewer k-points, on one structure close to the final one. With the two compared states relaxed and with the full k-points, this state lies 63 meV per Co below parallel spins. The list leaves out further states, from +16.2 up.", "Parallel spins gain 54 meV per Co over the state without moments, to which they first led, when they are relaxed from the opposed order's symmetrised structure and larger moments. That shifts atoms by up to 0.13 Å, and the gain includes any tilts or other moves that come with it. The comparison of the orders is with that state."]}}